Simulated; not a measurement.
{"formula": "Na3CoH6", "space_group": "Pnma", "property": "spin–orbit splittings at the band edges", "method": {"name": "r²SCAN with spin–orbit coupling", "program": "dft", "known_error": "In our tests on 11 semiconductors with no atom heavier than tellurium, r²SCAN's split-off energies were typically 5% under the measured ones (in Carrier and Wei, arXiv:cond-mat/0403409), while its gaps are usually too narrow, and its spin splittings have had only one test against measurement (Sakano et al., arXiv:1205.3005)."}, "notes": ["The bands, and so the gap, were made self-consistent with spin–orbit coupling, with no atom moved.", "The crystal has an inversion, which with time reversal keeps every level twofold, so no band's spins are split.", "Coordinates of k are in the reciprocal axes of the conventional cell.", "The remaining notes are on the crystal's structure and ground state.", "The gap in r²SCAN is typically 20 to 30% too narrow, by our tests."], "structure": {"cell": {"a": 8.99, "b": 5.051, "c": 9.288}, "sites": [["Na", "4c", 0.0446, 0.25, 0.1269], ["Na", "4c", 0.2175, 0.25, 0.7508], ["Na", "4c", 0.3969, 0.25, 0.0335], ["Co", "4c", 0.2214, 0.25, 0.3994], ["H", "4c", 0.1315, 0.25, 0.5384], ["H", "4c", 0.3064, 0.25, 0.2554], ["H", "8d", 0.1132, 0.0402, 0.3404], ["H", "8d", 0.1746, 0.5304, 0.9605]], "relaxed_in": "r²SCAN", "starting_structure": "a calculated one from the Open Quantum Materials Database"}, "values": {"r²SCAN_gap_without_the_coupling_eV": 2.52, "r²SCAN_gap_with_the_coupling_eV": 2.47, "valence_top_at": "near k = (0, 0.33, 0)", "conduction_bottom_at": "near k = (0, 0.44, 0)", "valence_spin_splitting_meV": 0, "valence_spin_splitting_coefficient_α_eV_Å": 0, "conduction_spin_splitting_meV": 0, "conduction_spin_splitting_coefficient_α_eV_Å": 0}, "ground_state": {"method": "r²SCAN", "program": "dft", "energy_above_hull_meV_per_atom": 0, "magnetic_order": "none"}, "notes_on_the_results": {"notes": ["Without the coupling, neither edge is a threefold level that lies clear of the other bands, so no split-off energy is given."]}, "run_times": {"this_property": ["r²SCAN+SOC single point with band energies (40 atoms, 24 k-points, with a search for the band edges over many further k-points): 21 s on 16 vCPUs (Intel Xeon)."]}}